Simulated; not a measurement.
{"formula": "CaMnO2Br", "space_group": "C2/m", "property": "magnetic ground state among collinear orders", "method": {"name": "r²SCAN+U (U = 1.7 eV on Mn)", "program": "dft", "known_error": "On oxides and halides with a U in our tests, it told rightly whether a magnet has a net moment or is an antiferromagnet in 158 of 184, missed measured ordered moments by 0.3 μB on average, and gave an order to 10 of 11 that really have none. Its competing phases and elements may have used any of our builds. Put on one zero, their energies agreed within 0.13 meV per atom in nine of ten, but about one magnetic run in fifty ended in another state."}, "notes": ["The moments are spins alone, and a site's is that within a sphere whose radius is about 0.4 of its atom's shortest bond.", "A label such as O2 counts that element's sites, in the structure's order.", "In our tests on oxides, the gap in r²SCAN with a U missed measured ones by 0.5 eV on average, and was about as often too wide as too narrow."], "caution": "Some of these results are doubtful; see the notes after them.", "structure": {"cell": {"a": 10.038, "b": 3.827, "c": 9.236, "beta": 102.87}, "sites": [["Ca", "4i", 0.1012, 0, 0.2801], ["Mn", "4i", 0.3528, 0, 0.9784], ["O", "4i", 0.1936, 0, 0.063], ["O", "4i", 0.4738, 0, 0.8501], ["Br", "4i", 0.1628, 0, 0.6248]], "relaxed_in": "r²SCAN+U (U = 1.7 eV on Mn)", "starting_structure": "a calculated one from the Open Quantum Materials Database"}, "values": {"magnetic_order": "antiferromagnetic", "kind_of_order_is_decided_in_this_method": true, "net_moment_μB_per_formula_unit": 0.0, "site_moments_μB": {"Mn": [3.26, -3.26], "O2": [0.07, -0.07]}, "list_of_orders": [{"order": "the ground state's order (spins opposed in all of the Mn–Mn pairs at 2.92 Å, none at 3.83 Å and all at 8.77 Å)", "energy_meV_per_magnetic_atom": -46}, {"order": "spins opposed in all of the Mn–Mn pairs at 2.92 Å, none at 3.83 Å and none at 8.77 Å", "energy_meV_per_magnetic_atom": -46}, {"order": "spins opposed in 1/3 of the Mn–Mn pairs at 2.92 Å, none at 3.83 Å and all at 8.77 Å", "energy_meV_per_magnetic_atom": -27}, {"order": "spins opposed in 1/3 of the Mn–Mn pairs at 2.92 Å, none at 3.83 Å and none at 8.77 Å", "energy_meV_per_magnetic_atom": -27}, {"order": "spins opposed in 2/3 of the Mn–Mn pairs at 2.92 Å, all at 3.83 Å and half at 8.77 Å", "energy_meV_per_magnetic_atom": -23}, {"order": "parallel spins", "energy_meV_per_magnetic_atom": 0}]}, "ground_state": {"method": "r²SCAN+U", "program": "dft", "energy_above_hull_meV_per_atom": 21}, "notes_on_the_results": {"notes": ["By their coarse meshes of k-points, the list's energies can be several meV off.", "Spins are opposed in all of the Mn–Mn pairs at 2.89 Å and in all at 2.91 Å. The spins form alternating (100) layers, 2.0 to 2.9 Å apart. The pairs that O bridges at over 140° are Mn–O–Mn at 3.83 Å (149°), all parallel.", "This is the lowest state found from ten collinear starts. The list's distances and energies, per Mn, are from rougher runs with fewer k-points, on the structure relaxed from parallel spins. With the two compared states relaxed and with the full k-points, this state lies 48 meV per Mn below parallel spins. The list leaves out further states, from −19.8 up.", "The electrons with a U may settle in several states, and this is the lowest that a search found in this cell."]}}